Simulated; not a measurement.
{"series": "Ions by the loss of Br from GeBrX3, in the gas", "what_changes": "the ligand X", "about": "These values are gathered from the members' own records, and the series may have further members that aren't given here. A pair of members is compared in the methods that have both. The methods disagree on it if two put it in opposite orders, each by more than any stated margin, and it's otherwise too close to tell if one is within that margin. Signs are counted likewise. A percentage is null where the mean size is within the margin. Agreement between methods doesn't show that they're right.", "quantities": [{"quantity": "the threshold at 0 K of dissociative attachment, with the electron on what is lost, in eV", "methods_and_checks": ["A threshold is the least energy that an electron has to bring for the parts at rest, with no barrier or resonance calculated, and a negative one means that the step gives out energy. Single points in PySCF, in a triple-zeta basis with diffuse functions (quadruple zeta for CCSD(T)), on ωB97X-D3(BJ) structures, with a shared spin–orbit shift and, unless the value is vertical, zero-point energy. A member may never have been made. Each ion has the lowest form that any start reached. Other isomers weren't searched for, and may lie lower. Thresholds of attachment aren't checked against measurements."], "members": [{"member": "e⁻ + GeH3Br → GeH3 + Br⁻ (X = H)", "ωB97M-V": 0.19, "PBE0-D3(BJ)": 0.24, "r²SCAN-D4": 0.15, "B2GP-PLYP-D3(BJ)": 0.27, "CCSD(T)": 0.21}, {"member": "e⁻ + GeMe3Br → GeMe3 + Br⁻ (X = Me)", "ωB97M-V": 0.59, "PBE0-D3(BJ)": 0.61, "r²SCAN-D4": 0.53, "B2GP-PLYP-D3(BJ)": 0.66, "CCSD(T)": 0.62}, {"member": "e⁻ + GeF3Br → GeF3 + Br⁻ (X = F)", "ωB97M-V": 0.06, "PBE0-D3(BJ)": 0.1, "r²SCAN-D4": 0.04, "B2GP-PLYP-D3(BJ)": 0.16, "CCSD(T)": 0.2}, {"member": "e⁻ + GeCl3Br → GeCl3 + Br⁻ (X = Cl)", "ωB97M-V": -0.14, "PBE0-D3(BJ)": -0.11, "r²SCAN-D4": -0.2, "B2GP-PLYP-D3(BJ)": -0.04, "CCSD(T)": -0.04}, {"member": "e⁻ + GeBrI3 → GeI3 + Br⁻ (X = I)", "ωB97M-V": -0.38, "PBE0-D3(BJ)": -0.37, "r²SCAN-D4": -0.48, "B2GP-PLYP-D3(BJ)": -0.3, "CCSD(T)": -0.34}], "agreement": {"margin": 0.05, "all methods": {"on_each_member's_sign": {"agree": 3, "disagree": 0, "too_close_to_tell": 2}, "on_each_pair's_order": {"agree": 9, "disagree": 0, "too_close_to_tell": 1}}, "PBE0-D3(BJ) against ωB97M-V": {"on_each_member's_sign": {"agree": 5, "disagree": 0}, "on_each_pair's_order": {"agree": 10, "disagree": 0}, "mean_difference": 0.03, "mean_absolute_difference_as_percent_of_the_mean_size": 11.0, "mean_absolute_difference_in_changes_between_members_as_percent_of_their_mean_size": 4.4}, "r²SCAN-D4 against ωB97M-V": {"on_each_member's_sign": {"agree": 4, "disagree": 0, "too_close_to_tell": 1}, "on_each_pair's_order": {"agree": 10, "disagree": 0}, "mean_difference": -0.056, "mean_absolute_difference_as_percent_of_the_mean_size": 20.6, "mean_absolute_difference_in_changes_between_members_as_percent_of_their_mean_size": 7.9}, "B2GP-PLYP-D3(BJ) against ωB97M-V": {"on_each_member's_sign": {"agree": 4, "disagree": 0, "too_close_to_tell": 1}, "on_each_pair's_order": {"agree": 10, "disagree": 0}, "mean_difference": 0.086, "mean_absolute_difference_as_percent_of_the_mean_size": 31.6, "mean_absolute_difference_in_changes_between_members_as_percent_of_their_mean_size": 3.5}, "CCSD(T) against ωB97M-V": {"on_each_member's_sign": {"agree": 4, "disagree": 0, "too_close_to_tell": 1}, "on_each_pair's_order": {"agree": 9, "disagree": 0, "too_close_to_tell": 1}, "mean_difference": 0.066, "mean_absolute_difference_as_percent_of_the_mean_size": 24.3, "mean_absolute_difference_in_changes_between_members_as_percent_of_their_mean_size": 13.7}}}, {"quantity": "the threshold at 0 K of dissociative ionisation, in eV", "methods_and_checks": ["A threshold is the least energy that an electron has to bring for the parts at rest, with no barrier or resonance calculated, and a negative one means that the step gives out energy. Single points in PySCF, in a triple-zeta basis with diffuse functions (quadruple zeta for CCSD(T)), on ωB97X-D3(BJ) structures, with a shared spin–orbit shift and, unless the value is vertical, zero-point energy. A member may never have been made. Each ion has the lowest form that any start reached. Other isomers weren't searched for, and may lie lower. The check that follows covers only the members that are marked as within it. On 16 measured thresholds of dissociative ionisation (of halomethanes, three hydrides and three carbonyls), ωB97M-V is off by a mean of 0.25 eV (2.1%), which passes the limit of 3% that was set beforehand, as do its trends."], "members": [{"member": "e⁻ + GeH3Br → GeH3⁺ + Br + 2 e⁻ (X = H)", "ωB97M-V": 11.32, "PBE0-D3(BJ)": 11.51, "r²SCAN-D4": 11.63, "B2GP-PLYP-D3(BJ)": 11.4, "CCSD(T)": 11.44}, {"member": "e⁻ + GeMe3Br → GeMe3⁺ + Br + 2 e⁻ (X = Me)", "ωB97M-V": 10.05, "PBE0-D3(BJ)": 10.13, "r²SCAN-D4": 10.22, "B2GP-PLYP-D3(BJ)": 10.14, "CCSD(T)": 10.21}, {"member": "e⁻ + GeF3Br → GeF3⁺ + Br + 2 e⁻ (X = F)", "ωB97M-V": 13.41, "PBE0-D3(BJ)": 13.51, "r²SCAN-D4": 13.57, "B2GP-PLYP-D3(BJ)": 13.48, "CCSD(T)": 13.49}, {"member": "e⁻ + GeCl3Br → GeCl3⁺ + Br + 2 e⁻ (X = Cl)", "ωB97M-V": 11.58, "PBE0-D3(BJ)": 11.68, "r²SCAN-D4": 11.72, "B2GP-PLYP-D3(BJ)": 11.65, "CCSD(T)": 11.66}, {"member": "e⁻ + GeBrI3 → GeI3⁺ + Br + 2 e⁻ (X = I)", "ωB97M-V": 10.5, "PBE0-D3(BJ)": 10.52, "r²SCAN-D4": 10.51, "B2GP-PLYP-D3(BJ)": 10.45, "CCSD(T)": 10.47}], "agreement": {"margin": 0.05, "all methods": {"on_each_member's_sign": {"agree": 5, "disagree": 0}, "on_each_pair's_order": {"agree": 10, "disagree": 0}}, "PBE0-D3(BJ) against ωB97M-V": {"on_each_member's_sign": {"agree": 5, "disagree": 0}, "on_each_pair's_order": {"agree": 10, "disagree": 0}, "mean_difference": 0.098, "mean_absolute_difference_as_percent_of_the_mean_size": 0.9, "mean_absolute_difference_in_changes_between_members_as_percent_of_their_mean_size": 4.6}, "r²SCAN-D4 against ωB97M-V": {"on_each_member's_sign": {"agree": 5, "disagree": 0}, "on_each_pair's_order": {"agree": 10, "disagree": 0}, "mean_difference": 0.158, "mean_absolute_difference_as_percent_of_the_mean_size": 1.4, "mean_absolute_difference_in_changes_between_members_as_percent_of_their_mean_size": 8.1}, "B2GP-PLYP-D3(BJ) against ωB97M-V": {"on_each_member's_sign": {"agree": 5, "disagree": 0}, "on_each_pair's_order": {"agree": 10, "disagree": 0}, "mean_difference": 0.052, "mean_absolute_difference_as_percent_of_the_mean_size": 0.6, "mean_absolute_difference_in_changes_between_members_as_percent_of_their_mean_size": 3.7}, "CCSD(T) against ωB97M-V": {"on_each_member's_sign": {"agree": 5, "disagree": 0}, "on_each_pair's_order": {"agree": 10, "disagree": 0}, "mean_difference": 0.082, "mean_absolute_difference_as_percent_of_the_mean_size": 0.8, "mean_absolute_difference_in_changes_between_members_as_percent_of_their_mean_size": 5.4}}}, {"quantity": "the threshold at 0 K of dissociative attachment, with the electron on what remains, in eV", "methods_and_checks": ["A threshold is the least energy that an electron has to bring for the parts at rest, with no barrier or resonance calculated, and a negative one means that the step gives out energy. Single points in PySCF, in a triple-zeta basis with diffuse functions (quadruple zeta for CCSD(T)), on ωB97X-D3(BJ) structures, with a shared spin–orbit shift and, unless the value is vertical, zero-point energy. A member may never have been made. Each ion has the lowest form that any start reached. Other isomers weren't searched for, and may lie lower. Thresholds of attachment aren't checked against measurements."], "members": [{"member": "e⁻ + GeH3Br → GeH3⁻ + Br (X = H)", "ωB97M-V": 1.79, "PBE0-D3(BJ)": 1.92, "r²SCAN-D4": 1.9, "B2GP-PLYP-D3(BJ)": 1.97, "CCSD(T)": 1.86}, {"member": "e⁻ + GeMe3Br → GeMe3⁻ + Br (X = Me)", "ωB97M-V": 2.6, "PBE0-D3(BJ)": 2.77, "r²SCAN-D4": 2.73, "B2GP-PLYP-D3(BJ)": 2.73, "CCSD(T)": 2.62}, {"member": "e⁻ + GeF3Br → GeF3⁻ + Br (X = F)", "ωB97M-V": -0.53, "PBE0-D3(BJ)": -0.3, "r²SCAN-D4": -0.24, "B2GP-PLYP-D3(BJ)": -0.34, "CCSD(T)": -0.31}, {"member": "e⁻ + GeCl3Br → GeCl3⁻ + Br (X = Cl)", "ωB97M-V": -0.78, "PBE0-D3(BJ)": -0.59, "r²SCAN-D4": -0.59, "B2GP-PLYP-D3(BJ)": -0.61, "CCSD(T)": -0.62}, {"member": "e⁻ + GeBrI3 → GeI3⁻ + Br (X = I)", "ωB97M-V": -0.96, "PBE0-D3(BJ)": -0.78, "r²SCAN-D4": -0.79, "B2GP-PLYP-D3(BJ)": -0.76, "CCSD(T)": -0.85}], "agreement": {"margin": 0.05, "all methods": {"on_each_member's_sign": {"agree": 5, "disagree": 0}, "on_each_pair's_order": {"agree": 10, "disagree": 0}}, "PBE0-D3(BJ) against ωB97M-V": {"on_each_member's_sign": {"agree": 5, "disagree": 0}, "on_each_pair's_order": {"agree": 10, "disagree": 0}, "mean_difference": 0.18, "mean_absolute_difference_as_percent_of_the_mean_size": 13.5, "mean_absolute_difference_in_changes_between_members_as_percent_of_their_mean_size": 2.3}, "r²SCAN-D4 against ωB97M-V": {"on_each_member's_sign": {"agree": 5, "disagree": 0}, "on_each_pair's_order": {"agree": 10, "disagree": 0}, "mean_difference": 0.178, "mean_absolute_difference_as_percent_of_the_mean_size": 13.4, "mean_absolute_difference_in_changes_between_members_as_percent_of_their_mean_size": 4.3}, "B2GP-PLYP-D3(BJ) against ωB97M-V": {"on_each_member's_sign": {"agree": 5, "disagree": 0}, "on_each_pair's_order": {"agree": 10, "disagree": 0}, "mean_difference": 0.174, "mean_absolute_difference_as_percent_of_the_mean_size": 13.1, "mean_absolute_difference_in_changes_between_members_as_percent_of_their_mean_size": 1.7}, "CCSD(T) against ωB97M-V": {"on_each_member's_sign": {"agree": 5, "disagree": 0}, "on_each_pair's_order": {"agree": 10, "disagree": 0}, "mean_difference": 0.116, "mean_absolute_difference_as_percent_of_the_mean_size": 8.7, "mean_absolute_difference_in_changes_between_members_as_percent_of_their_mean_size": 5.1}}}]}